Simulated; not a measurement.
{"film": "amorphous In–Ga oxide (In:Ga = 1:2)", "defect": "an oxygen vacancy", "method": "Plane-wave PAW DFT in VASP 6.6.1, with the potentials In_d, Ga_d_GW, Zn, O and H, at 450 eV, in a periodic amorphous cell of about 72 metal atoms, made self-consistent at the one k-point (¼, ¼, ¼). Each run begins with a rough one in PBEsol, which in a charged cell gives a BRMIX warning, as it starts from neutral atoms. Every run is a single point at a structure that r²SCAN relaxed in our DFT code, in a cell that a learned potential had quenched. A defect's structure is a minimum from a search about one site. It needn't be the lowest there, nor its charge the stable one. The cell has one defect for about 100 O, and a uniform background cancels any charge. Its O are matched to the perfect film's by the least movement, which also names any vacant site, and a distance from the defect is from the nearest of that site and its H. The O K edge is the absorption of X-rays by one O's 1s electron, in the dipole approximation, as the mean of three polarisations. The cell is made self-consistent, without spin, with a whole 1s electron or half of one taken from that O and from the cell, in the meta-GGA r²SCAN or LAK. With that density held, the empty levels are found at four special k-points. A line's energy is its level, plus the cost in total energy of the whole hole in the same functional, plus one constant for each method, which puts crystalline ZnO's highest peak at 537.6 eV, the median of seven published spectra, which span 1.1 eV. Lines are Gaussians, 1 eV wide at half height, and there are no vibrations or excitations of a second electron. Everything is for 528 to 548 eV. The edge is where the cross-section first reaches 0.25 Mb, the mean energy is weighted by it, and a peak is a maximum that stands out by 3% of the highest. An initial-state shift is the depth of r²SCAN's 1s level with no hole, less the mean in the perfect cell. For that, the levels of the half of the atoms that lie furthest from the defect are aligned with the perfect cell's. The O is the hydroxyl's, or at a vacancy the one within 4 Å whose level the vacancy changes most, up or down. It's compared with the O at the same site of the perfect film. A film's spectrum would be the mean over all its O. The initial-state shifts aren't corrected for the charged defect's periodic images or background. In, Ga and Zn count as bonded to O within 2.65, 2.35 and 2.5 Å, and to H within 2.45, 2.2 and 2.25, and H to O within 1.3.", "film's_making": "The film is modelled by 8 cubic, periodic and stoichiometric cells of 180 atoms, with no surface and no hydrogen of their own. A learned potential cooled each from a melt, at 10 K/ps from 1,900 to 700 K, at no pressure. r²SCAN relaxed the cells to zero pressure, though a cube keeps a shear stress of about 1 GPa, and aged them: it put a vacancy (neutral, and +2) or a proton at each O, or a hydride beside each metal atom, relaxed, undid that and relaxed again, and kept any form that was over 0.04 eV lower with no O–O or metal–metal bond. A wider search can still find lower ones. A sputtered or ALD film isn't made so, and its structure may differ.", "known_errors": "At three sites in r²SCAN with a whole hole, a 3×3×3 mesh in place of the four k-points changed the cross-section by 1% on average, and moved the edge and peaks by at most 0.1 eV, though a faint peak can come or go. No larger cell was tried, and no second code has repeated a spectrum.", "lab_check": "Six measured peaks of crystalline β-Ga₂O₃, In₂O₃ and Mg(OH)₂ were compared with our nearest ones. On the scale that we had fixed beforehand, from the highest peaks of ZnO and MgO, r²SCAN's with a whole hole were 1.0 eV off on average, or 30% of the peaks' spacing, which misses our bar of 15%. That matched different peaks of MgO, so after seeing the spectra we set the scale here on ZnO alone. On it the miss is 0.5 eV (15%) with a whole hole in either functional, which is no fresh test. Half a hole does as well on the oxides, but gives no separate first peak in the hydroxide. The heights weren't checked, and we found no measured spectrum of a film like these or of a defect.", "series": "O K edges: oxygen vacancies in amorphous In–Ga oxide (In:Ga = 1:2)", "cell": {"name": "cell 7, site 89", "atoms_with_no_defect": "In24 Ga48 O108", "side_Å": 13.11, "film's_density_g/cm³": 5.82}, "charge": "+2", "metals_about_the_vacant_site_in_the_perfect_film": "Ga3", "atoms_within_4_Å_of_the_defect_or_described_below,_by_their_numbers_in_this_cell,_xyz_in_Å": "the vacant site: 0.00 0.00 0.00; Ga 70: 1.78 -0.19 -0.84; O 114: -1.91 -0.73 0.40; Ga 41: -1.65 1.09 0.79; O 131: 1.96 0.44 0.96; Ga 44: -1.08 -1.67 -1.04; O 73: 0.52 -1.23 -1.92; O 162: -0.56 1.25 2.21; O 125: -1.79 1.94 -0.87; O 119: 1.67 1.29 -1.83; O 108: -0.15 -2.02 2.42; In 23: 0.77 -0.32 3.12; O 143: -2.04 -0.78 -2.44; O 76: -0.59 -3.28 -0.34; O 100: 2.78 -1.77 -0.97; Ga 65: -2.82 1.01 -2.15; Ga 37: 2.35 2.26 1.82; Ga 27: -3.14 -1.49 1.63; O 173: 0.15 3.80 -0.90; O 139: -3.29 1.72 1.34", "about_this_form": ["The film doesn't go back once this defect is undone, so its changes include a lasting rearrangement."], "O": "atom 114", "is": "the most changed O within 4 Å", "neighbours_(and_how_many_O_each_metal_has)": "Ga at 1.88 Å (4 O), Ga at 1.90 Å (4 O), Ga at 1.91 Å (4 O)", "from_the_defect_Å": 2.08, "in_the_perfect_film": "Ga at 1.84 Å (4 O), Ga at 1.89 Å (5 O), Ga at 2.11 Å (5 O)", "moved_from_there_Å": 0.49, "initial-state_shift_in_r²SCAN_eV": 1.13, "of_which_the_change_from_the_perfect_film_eV": 1.37, "absorption_in_the_perfect_film": {"cross-section_in_Mb_at_every_0.5_eV_from_528_eV": {"r²SCAN, whole hole": "0.00 0.00 0.00 0.00 0.00 0.00 0.01 0.03 0.09 0.23 0.44 0.61 0.79 1.09 1.08 0.91 0.88 0.94 1.03 0.99 0.93 0.82 0.67 0.66 0.64 0.55 0.49 0.51 0.45 0.36 0.32 0.32 0.32 0.32 0.35 0.36 0.37 0.37 0.34 0.33 0.36", "r²SCAN, half a hole": "0.00 0.00 0.00 0.00 0.00 0.01 0.02 0.06 0.12 0.21 0.32 0.44 0.67 0.90 0.95 0.95 0.96 0.99 1.07 1.20 1.23 0.99 0.87 0.94 0.91 0.80 0.77 0.68 0.55 0.47 0.42 0.39 0.39 0.41 0.42 0.44 0.45 0.41 0.39 0.40 0.42", "LAK, whole hole": "0.00 0.00 0.00 0.00 0.00 0.00 0.01 0.03 0.10 0.24 0.44 0.58 0.75 1.06 1.07 0.91 0.89 0.92 0.96 0.92 0.88 0.79 0.65 0.65 0.62 0.53 0.47 0.49 0.45 0.36 0.33 0.32 0.31 0.33 0.35 0.35 0.36 0.36 0.33 0.33 0.36"}, "peaks_in_eV_(and_Mb)": {"r²SCAN, whole hole": "534.7 (1.14), 537.1 (1.03), 546.2 (0.37)", "r²SCAN, half a hole": "537.8 (1.25), 539.6 (0.95), 545.8 (0.45)", "LAK, whole hole": "534.7 (1.12), 537.0 (0.96), 546.2 (0.36)"}, "edge_eV": {"r²SCAN, whole hole": 532.56, "r²SCAN, half a hole": 532.68, "LAK, whole hole": 532.53}, "mean_energy_eV": {"r²SCAN, whole hole": 538.74, "r²SCAN, half a hole": 539.2, "LAK, whole hole": 538.75}}, "absorption_with_the_defect": {"cross-section_in_Mb_at_every_0.5_eV_from_528_eV": {"r²SCAN, whole hole": "0.00 0.00 0.00 0.00 0.00 0.00 0.00 0.00 0.01 0.05 0.22 0.63 1.10 1.24 1.13 1.01 0.83 0.84 1.02 1.09 1.05 0.94 0.78 0.66 0.53 0.43 0.42 0.43 0.39 0.38 0.39 0.36 0.32 0.31 0.32 0.36 0.42 0.44 0.38 0.30 0.27", "r²SCAN, half a hole": "0.00 0.00 0.00 0.00 0.00 0.00 0.00 0.01 0.03 0.09 0.22 0.44 0.68 0.84 1.02 1.03 0.93 0.97 1.16 1.31 1.33 1.27 1.14 0.93 0.70 0.64 0.63 0.55 0.52 0.53 0.50 0.44 0.39 0.38 0.40 0.46 0.52 0.49 0.40 0.34 0.31", "LAK, whole hole": "0.00 0.00 0.00 0.00 0.00 0.00 0.00 0.00 0.02 0.07 0.26 0.68 1.08 1.14 1.05 0.97 0.80 0.83 1.02 1.05 0.98 0.90 0.78 0.66 0.53 0.43 0.41 0.41 0.38 0.37 0.38 0.35 0.32 0.30 0.31 0.35 0.41 0.43 0.37 0.30 0.26"}, "peaks_in_eV_(and_Mb)": {"r²SCAN, whole hole": "534.4 (1.24), 537.4 (1.09), 546.3 (0.44)", "r²SCAN, half a hole": "535.3 (1.05), 537.8 (1.33), 546.1 (0.52)", "LAK, whole hole": "534.3 (1.16), 537.3 (1.06), 546.4 (0.43)"}, "edge_eV": {"r²SCAN, whole hole": 533.05, "r²SCAN, half a hole": 533.07, "LAK, whole hole": 532.98}, "mean_energy_eV": {"r²SCAN, whole hole": 538.77, "r²SCAN, half a hole": 539.26, "LAK, whole hole": 538.76}}, "change_from_the_perfect_film_eV": {"edge": {"r²SCAN, whole hole": 0.49, "r²SCAN, half a hole": 0.39, "LAK, whole hole": 0.45}, "mean energy": {"r²SCAN, whole hole": 0.03, "r²SCAN, half a hole": 0.06, "LAK, whole hole": 0.01}}, "run_times": ["r²SCAN ground state, with core levels and field gradients, in VASP, 2 runs (179 to 180 atoms): 566 to 931 s each on 16 vCPUs (AMD EPYC, Intel Xeon).", "r²SCAN single point with a core hole, and its absorption at that density, in VASP, 2 runs (179 to 180 atoms): 2,706 to 3,380 s each on 16 vCPUs (AMD EPYC).", "r²SCAN single point with half a core hole, and its absorption at that density, in VASP, 2 runs (179 to 180 atoms): 3,053 to 3,499 s each on 16 vCPUs (AMD EPYC).", "LAK single point with a core hole, and its absorption at that density, in VASP, 2 runs (179 to 180 atoms): 3,039 to 4,695 s each on 16 vCPUs (AMD EPYC, Intel Xeon).", "LAK ground state, with core levels and field gradients, in VASP, 2 runs (179 to 180 atoms): 840 to 935 s each on 16 vCPUs (Intel Xeon)."]}